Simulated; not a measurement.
{"formula": "Rb2NaTlAs2", "space_group": "Ibam", "property": "Bader charges", "method": {"name": "r²SCAN+rVV10, with Bader's analysis of the density", "program": "our DFT code", "known_error": "In our tests on over 100 crystals, our DFT code's and VASP's mean charges of an element differed by 0.01 e in the median, and by about 0.3 e at most, in perchlorates, where our DFT code's match a calculation with all the electrons."}, "notes": ["A Bader charge is not an oxidation state: in a salt it's usually smaller, and in an alloy it also counts how the atoms share the space.", "Our own script averages the atoms' charges, and gives any maximum of the density on a bond between two like atoms of a non-metal or metalloid to those atoms.", "The values leave out spin–orbit coupling.", "The remaining notes are on the crystal's structure and ground state.", "Without spin–orbit coupling, a narrow gap in r²SCAN+rVV10 of a compound of Sb, Te, Hg or Tl can be too wide as well as too narrow."], "values": {"mean_charges_e": {"Rb": 0.73, "Na": 0.8, "Tl": 0.25, "As": -1.26}, "mean_basin_volumes_Å3": {"Rb": 31.4, "Na": 10.2, "Tl": 26.4, "As": 44.3}}, "structure": {"cell": {"a": 6.854, "b": 15.815, "c": 6.939}, "sites": [["Rb", "8j", 0.2404, 0.1732, 0], ["Na", "4a", 0, 0, 0.25], ["Tl", "4b", 0.5, 0, 0.25], ["As", "8j", 0.225, 0.4006, 0]], "relaxed_in": "r²SCAN+rVV10", "starting_structure": "a calculated one from the Open Quantum Materials Database"}, "ground_state": {"method": "r²SCAN+rVV10", "program": "our DFT code", "energy_above_hull_meV_per_atom": 0, "magnetic_order": "none"}, "run_times": {"this_property": ["Our DFT code, r²SCAN+rVV10 single point with Bader charges (12 atoms, 120 k-points): 61 s on 4 vCPUs (Intel Xeon)."]}}